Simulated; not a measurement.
{"property": "capture of carriers at a defect's level", "host": "β-Ga₂O₃", "formula": "Ga2O3", "space_group": "C2/m", "defect": "Ir on a site of Ga", "symbol": "Ir_Ga", "level": "(+1/0)", "lies_on": "site 2 of Ga's 2 kinds (6 O at a mean 2.00 Å in the crystal)", "series": ["Capture at the levels of Ir_Ga in β-Ga₂O₃", "Capture at the (+1/0) level of Ir_Ga in β-Ga₂O₃, alone and with a neighbouring defect", "Capture at the (+1/0) level of defects on a site of Ga in β-Ga₂O₃", "Capture at the (+1/0) level of Ir on a cation's site, in several hosts"], "method": "Every value is calculated by DFT, and not measured, in our plane-wave PAW DFT code. Each is under its method's name: the screened hybrid HSE06; DD-r²SCAN, which is r²SCAN with a share of 1/ε∞ = 0.265 of unscreened exact exchange; the middle-range hybrid HISS; or plain r²SCAN, whose gap is too narrow. The cell has 170 sites, on r²SCAN's lattice, with one mean-value k-point and smooth cutoffs centred on 510 eV (HSE06 and HISS) and 570 eV (DD-r²SCAN and r²SCAN). Each charge's start came from a search of many sites, shapes and spins in r²SCAN and HSE06. HSE06 relaxed those starts. To find two states that a downhill path joins, one charge's structure is then given the other charge and relaxed. Each method relaxed both states at those spins, and followed each along the line through the minima, with closed shells kept unpolarised. Lower electronic states were searched for at both minima's structures, and not at the other points. The points take a looser SCF tolerance than the default, which moved a test's energy by under 0.2 meV. Where the carrier leaves its orbital on the defect, the difference of the two curves is extended as a straight line. Levels have Kumagai and Oba's correction (Phys. Rev. B 89, 195205), and count from that method's own band edges. The ions beyond the cell are added, as a second vibration that a point charge displaces, to the relaxation energies, Huang–Rhys factors, light, barriers and cross-sections. Cross-sections follow Alkauskas, Yan and Van de Walle (Phys. Rev. B 90, 075202), on each method's anharmonic curves. All take HSE06's electron–phonon coupling with the bands within 26 meV of the edge, uncorrected for the cell's charge, and a point charge's Sommerfeld factor at HSE06's harmonic mean mass. That analysis is by our own code. There is no spin–orbit coupling, dispersion term, vibrational entropy or narrowing of the gap by vibrations.", "lab_check": {"result": "This kind missed most of the marks that were set before it was compared with measurements. Only its levels passed. The figures are HSE06's, mostly for Si, Ge and GaN, and no gate oxide or silicon nitride was checked.", "levels": "Passed in HSE06 and DD-r²SCAN, and missed in the other two. 55 of 57 were found, and missed by 0.13 eV on average (10% of the gap), and by up to 0.67. DD-r²SCAN's missed by 0.13, HISS's by 0.18 and r²SCAN's by 0.28. Differences within a host missed by 0.14 eV, which is 90% of their mean size, though those over 0.2 eV had the right sign in 93% of pairs. The only three in oxides (Ga₂O₃ and ZnO) were all about 0.4 eV too shallow (34 to 71% of their depth). HSE06's gaps of GaN and AlN are 8% too narrow, and the other hybrids' 5 to 16% too wide. Oxides' gaps may be further off.", "relaxation_energies": "Missed. 20 were too large by 0.17 eV on average (53% of the measured mean), as an offset and not a factor, and the other hybrids' were larger still. In GaN about 0.07 eV of that comes from how the measured ones are defined. Changes within a host were good to 28%, and those over 0.1 eV had the right sign in 96% of pairs. Ten phonon energies were 37% too low, largely as they leave out the ions beyond the cell.", "light": "Missed. All 16 energies were too low, by 0.45 eV on average (17%; DD-r²SCAN's missed by 12% and HISS's by 11%) and by up to 1.3 in ZnO, though changes over 0.2 eV within a host all had the right sign. Ten widths in GaN were within 11% on average, but their order was unreliable.", "cross_sections": "Missed badly. 30 of 44 got a value. The 16 that release under three times their relaxation energy were off by a median factor of 10, and by up to 10⁵. The other 14 were off by a median factor of about 6,000, and by up to 10¹⁰ or more, nearly all too low, as were all 7 at attractive centres.", "barriers": "Missed. The cross-sections' own had a value for only 11, which missed by 0.02 eV on average, or as much as their size. Of the 16 classical barriers on the curves, 8 were under 0.1 eV, and the rest were 0.12 to 2.3 eV. So a high barrier or a small cross-section here doesn't show that the real capture is slow."}, "known_error": "A random sample, of 69 levels of 25 defects, was repeated in HSE06 in a cell about twice as large, at one k-point. In gaps over 2 eV the levels moved by 0.3% of the gap on average, the relaxation energies by 1.5% of their mean and the barriers by 5% of theirs. In narrower gaps those were 1.3%, 7% and 27%, the last mostly in a few cases. Cross-sections typically moved under twofold, but at worst by over 10⁵ (in Ge). By the later, fuller set of those repeats, about one in nine distances between the minima, and one in seven Huang–Rhys factors, moved by 10% or more. Searching 26 crossings in all coordinates changed their barriers by about 20% of their mean, and lowered 5 by over 0.1 eV. In a small cell, VASP's HSE06 repeated 172 sums of the two relaxation energies to 0.3% of their mean in the wider gaps, and to 0.5% in the narrower. In one more it ended in another electronic state, and was 55% higher. A barrier that rests on an extended curve is rough. Searching 47 defects again, with three times the random moves, found a state that was over 0.1 eV lower at 5 of their 154 stable charges (3%), all in oxides.", "definitions": "Q is the mass-weighted distance along the straight line from the higher charge's minimum (x = 0) to the lower's (x = 1). A charge's relaxation energy is its energy at the other's structure above its own minimum. Its phonon energy is from the cell's curvature along Q about that minimum, and its Huang–Rhys factor counts the phonons in its relaxation. A barrier on the curves is the least classical energy at which the two states meet, with the carrier at its band's edge. Tunnelling or a crossing off the line can make a real activation energy far lower, and a repulsive centre's field adds to it. Marcus's is (released − λ)²/4λ, for the mean relaxation energy λ, where the two are within twofold. A capture is inverted if it releases more than the final charge's relaxation energy. Light's energies are vertical ones, between the level and that band's edge. They're given where they lie in the gap and both charges keep the carrier on the defect, and don't show that it glows. A width is at half height, for a Gaussian. It takes one vibration along the line for all those in the cell, and so is narrower than they would give wherever soft and stiff ones both take part. A cross-section is for direct capture by many phonons alone, into one final structure, and is the coefficient over √(3kT/m), with the density-of-states mass. It leaves out capture through excited or hydrogen-like states, other vibrations, Auger capture and light, so a real one can be far larger. The carrier is taken to be in its band, though many oxides trap holes by themselves. A host's atom between the sites, with an empty site beside it, has sometimes just swung aside by about 1 Å, with its bonds whole. A small v is a vacancy.", "notes_with_values_in_HSE06_unless_they_name_another_method": ["In this host HSE06 traps a hole with no defect, about 0.24 eV from its band's edge. So a defect binds one only by as much as its level is deeper than that."], "band_gap_eV": {"HSE06": 4.21, "DD-r²SCAN": 5.54, "HISS": 5.39, "r²SCAN": 3.02}, "level_above_valence_band_eV": {"HSE06": 2.32, "DD-r²SCAN": 2.94, "HISS": 2.82, "r²SCAN": 1.65}, "distance_between_the_minima_u½Å": {"HSE06": 1.25, "DD-r²SCAN": 1.28, "HISS": 1.3, "r²SCAN": 1.24}, "longest_move_of_an_atom_Å": {"HSE06": 0.08, "DD-r²SCAN": 0.08, "HISS": 0.09, "r²SCAN": 0.07}, "part_of_each_relaxation_energy_from_ions_beyond_the_cell_eV": 0.3, "states": [{"charge": 1, "net_spin_μB": 1, "structure_in_HSE06": "One Ir lies on a 6-fold site of Ga, with 6 O at 1.95 to 2.04 Å.", "relaxation_energy_eV": {"HSE06": 0.78, "DD-r²SCAN": 0.82, "HISS": 0.85, "r²SCAN": 0.72}, "phonon_energy_meV": {"HSE06": 52, "DD-r²SCAN": 53, "HISS": 53, "r²SCAN": 49}, "Huang_Rhys_factor": {"HSE06": 13.0, "DD-r²SCAN": 14.0, "HISS": 14.0, "r²SCAN": 12.0}}, {"charge": 0, "net_spin_μB": 0, "structure_in_HSE06": "One Ir lies on a 6-fold site of Ga, with 6 O at 2.03 to 2.07 Å.", "relaxation_energy_eV": {"HSE06": 0.79, "DD-r²SCAN": 0.84, "HISS": 0.87, "r²SCAN": 0.73}, "phonon_energy_meV": {"HSE06": 51, "DD-r²SCAN": 52, "HISS": 53, "r²SCAN": 48}, "Huang_Rhys_factor": {"HSE06": 13.0, "DD-r²SCAN": 14.0, "HISS": 15.0, "r²SCAN": 13.0}}], "electron_capture": {"reaction": "Ir_Ga(+1) + e⁻ → Ir_Ga(0)", "centre": "attractive", "energy_released_eV": {"HSE06": 1.89, "DD-r²SCAN": 2.6, "HISS": 2.58, "r²SCAN": 1.37}, "Marcus's_barrier_eV": {"HSE06": 0.39, "DD-r²SCAN": 0.94, "HISS": 0.85, "r²SCAN": 0.14}, "emitted_light_eV": {"HSE06": 1.1, "DD-r²SCAN": 1.76, "HISS": 1.71, "r²SCAN": 0.64}, "its_width_at_0_K_eV": {"HSE06": 0.52, "DD-r²SCAN": 0.54, "HISS": 0.55, "r²SCAN": 0.5}, "absorbed_light_that_frees_the_carrier_eV": {"HSE06": 2.67, "DD-r²SCAN": 3.42, "HISS": 3.43, "r²SCAN": 2.09}, "doubts_on_the_cross_section": "An attractive centre often captures much faster through its hydrogen-like states.", "direct_multiphonon_cross_section_at_300_K_cm²": {"HSE06": 1.8e-19, "DD-r²SCAN": 3e-23, "HISS": 1.1e-22, "r²SCAN": 1.7e-17}, "its_range_among_the_hybrids_in_decades": 3.8, "in_HSE06": {"coupling_eV_per_u½Å": 0.0042, "coupling_taken_at": "Ir_Ga(0)", "Sommerfeld_factor_at_300_K": 7.7, "coefficient_at_300_K_cm³_per_s": 4.1e-12, "cross_section_cm²": {"150 K": 1.6e-19, "450 K": 3.6e-19}, "its_activation_energy_near_300_K_eV": 0.03}}, "hole_capture": {"reaction": "Ir_Ga(0) + h⁺ → Ir_Ga(+1)", "centre": "neutral", "energy_released_eV": {"HSE06": 2.32, "DD-r²SCAN": 2.94, "HISS": 2.82, "r²SCAN": 1.65}, "barrier_rests_on_an_extended_curve_in": "DD-r²SCAN and HISS", "Marcus's_barrier_eV": {"HSE06": 0.75, "DD-r²SCAN": 1.34, "HISS": 1.11, "r²SCAN": 0.3}, "emitted_light_eV": {"HSE06": 1.54, "DD-r²SCAN": 2.12, "HISS": 1.96, "r²SCAN": 0.93}, "its_width_at_0_K_eV": {"HSE06": 0.52, "DD-r²SCAN": 0.53, "HISS": 0.53, "r²SCAN": 0.49}, "absorbed_light_that_frees_the_carrier_eV": {"HSE06": 3.1, "DD-r²SCAN": 3.78, "HISS": 3.69, "r²SCAN": 2.38}, "direct_multiphonon_cross_section_at_300_K_cm²": {"HSE06": 9.7e-22, "DD-r²SCAN": "under 1e-24", "HISS": 1.4e-24, "r²SCAN": 2.3e-18}, "in_HSE06": {"coupling_eV_per_u½Å": 0.01, "coupling_taken_at": "Ir_Ga(+1)", "Sommerfeld_factor_at_300_K": 1.0, "coefficient_at_300_K_cm³_per_s": 5.9e-15, "cross_section_cm²": {"150 K": 3.5e-22, "450 K": 4.8e-21}, "its_activation_energy_near_300_K_eV": 0.08}}, "agreement_between_methods": {"the_level_lies": {"in the gap's upper half": "HSE06, DD-r²SCAN, HISS and r²SCAN"}, "the_lower_barrier_on_the_curves_is": {"the electron's": "HSE06, DD-r²SCAN, HISS and r²SCAN"}, "the_electron's_capture_is": {"inverted": "HSE06, DD-r²SCAN, HISS and r²SCAN"}, "the_hole's_capture_is": {"inverted": "HSE06, DD-r²SCAN, HISS and r²SCAN"}, "range_of_λ_among_the_hybrids_as_percent_of_its_mean": 9}, "atoms_in_HSE06": {"orbital_that_takes_the_carrier": "By Löwdin's projections at x = 0.5 and one k-point, which can make like atoms differ, it has 71% on Ir1 (mostly d) and 10% on O1 (mostly p), and 0% on the half of the atoms that is furthest from the defect.", "bonds_and_near_distances_that_change_most_Å_from_+1_to_0": ["O1–Ir1 1.948 → 2.036", "O2–Ir1 1.982 → 2.040", "O3–Ga2 2.139 → 2.085", "Ga3–O1 1.875 → 1.822", "Ga4–O1 1.874 → 1.822", "Ga1–O2 1.977 → 1.925"], "columns": "atom | place at x = 0, in Å from the defect's middle | move to x = 1, in Å | moments at x = 0 and 1, in μB | Bader charges likewise", "nearest_atoms": ["Ir1 | 0.00 0.00 0.00 | 0.03 0.00 0.02 | 0.70 0.00 | 1.89 1.50", "O1 | -1.90 -0.01 -0.41 | -0.05 0.00 -0.06 | 0.12 0.00 | -1.19 -1.26", "O3 | 1.90 0.00 0.60 | 0.06 -0.01 0.05 | 0.03 0.00 | -1.23 -1.25", "Ga1 | 0.01 3.10 -0.06 | 0.00 -0.02 -0.01 | 0.00 0.00 | 2.05 2.05", "Ga2 | 1.78 -1.56 2.06 | -0.01 0.02 -0.01 | 0.00 0.00 | 2.04 2.04", "Ga3 | -2.91 1.55 -0.69 | 0.01 -0.02 -0.01 | 0.00 0.00 | 1.98 1.98", "Ga4 | -2.91 -1.56 -0.70 | 0.01 0.02 -0.01 | 0.00 0.00 | 1.98 1.98"]}, "curves_in_HSE06": {"columns": "x | Q in u½Å | the cell's energy in eV above its own minimum, of Ir_Ga(+1) | of Ir_Ga(0). Brackets mark a point that the curve leaves out, as one charge's electrons are changing their state there or before it, and a dash one that wasn't obtained.", "points": ["-2.22 | -2.78 | 2.607 | (5.101)", "-1.64 | -2.06 | 1.406 | 3.475", "-1.09 | -1.36 | 0.606 | 2.159", "-0.53 | -0.67 | 0.143 | 1.157", "0.00 | 0.00 | 0.000 | 0.490", "0.25 | 0.31 | 0.031 | 0.275", "0.50 | 0.63 | 0.123 | 0.122", "0.75 | 0.94 | 0.275 | 0.030", "1.00 | 1.25 | 0.486 | 0.000", "1.54 | 1.92 | 1.132 | 0.138", "2.12 | 2.65 | 2.122 | 0.597", "2.72 | 3.40 | 3.437 | 1.397", "3.35 | 4.19 | (4.887) | 2.596"]}, "host_crystal": {"primitive_cell_Å": ["0.0000 3.0398 0.0000", "-1.3888 0.0000 5.6410", "6.1283 -1.5199 0.0022"], "supercell_matrix": [[-2, -2, -1], [-4, 1, 0], [1, -1, -2]], "nearest_image_Å": 12.6, "means_over_directions_in_r²SCAN": {"optical_permittivity": 3.78, "static_permittivity": 11.0, "mean_longitudinal_optical_phonon_meV": 80}, "masses_of_one_band_and_valley_in_HSE06": {"electron": {"density_of_states": 0.27, "harmonic_mean": 0.27}, "hole": {"density_of_states": 3.7, "harmonic_mean": 3.6}}}, "run_times": ["HSE06 relaxation and search for lower electronic states in our DFT code, 3 runs (170 atoms): 21 to 53 s each on one H100.", "HSE06 in our DFT code: both charges' relaxations, the points of both curves, and the searches for lower electronic states (170 atoms): 270 s on one H100.", "HSE06 relaxation of the perfect supercell, and band edges in the primitive cell, in our DFT code (170 atoms): 19 s on one H200.", "HSE06 electron–phonon couplings with the band edges in our DFT code (170 atoms): 193 s on one H100.", "DD-r²SCAN in our DFT code: both charges' relaxations, the points of both curves, and the searches for lower electronic states (170 atoms): 444 s on one H100.", "DD-r²SCAN relaxation of the perfect supercell, and band edges in the primitive cell, in our DFT code (170 atoms): 23 s on one H200.", "HISS in our DFT code: both charges' relaxations, the points of both curves, and the searches for lower electronic states (170 atoms): 380 s on one H100.", "HISS relaxation of the perfect supercell, and band edges in the primitive cell, in our DFT code (170 atoms): 51 s on one H200.", "r²SCAN in our DFT code: both charges' relaxations, the points of both curves, and the searches for lower electronic states (170 atoms): 1,248 s on 32 vCPUs (AMD EPYC 9755).", "r²SCAN relaxation of the perfect supercell, and band edges in the primitive cell, in our DFT code (170 atoms): 30 s on 32 vCPUs (AMD EPYC)."]}